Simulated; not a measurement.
{"formula": "SrMnFeP2", "space_group": "I-4m2", "property": "relaxed structure and formation energy", "method": {"name": "r²SCAN", "program": "dft", "known_error": "On magnetic metals in our tests, it missed measured formation enthalpies by 0.08 eV per atom and volumes by 2% on average. Its competing phases and elements may have used any of our builds. Put on one zero, their energies agreed within 0.13 meV per atom in nine of ten, but about one magnetic run in fifty ended in another state."}, "notes": ["A learned potential took the relaxation's first steps, and DFT finished it. No distortion of lower symmetry was looked for, except any that an order of spins or orbitals brings, so the crystal may be unstable against one.", "The hull is built from a list of measured and predicted phases of these elements, in the same method. Most of those were relaxed by a learned potential and then loosely by DFT, which in a few left the potential's cell as it was.", "In our tests the cohesive energies of 22 transition metals missed by 0.4 eV per atom on average, and a compound carries its elements' errors in proportion.", "The states at the Fermi level are averaged over about 0.1 eV.", "Our list of phases has no other structure of this formula, so none was compared.", "r²SCAN puts the magnetic metals Cr, Fe and Co too low in energy beside many of their compounds, so one that has been made can seem unstable, most of all where that element is among its competing phases. In our tests, the formation energies of CoSb, Co₂P, Zr₂Co, HfCo₂, FeGe, FeSi and Cr₃Si lay about 0.1 to 0.2 eV per atom above measured ones, but those of Pt's alloys with Cr or Fe (CrPt₃, FePt, FePt₃ and Fe₃Pt) lay about as far below.", "r²SCAN can give a metal moments that are too large, or that the real one lacks, and can choose the wrong order."], "values": {"formation_energy_eV_per_atom": -0.84, "energy_above_hull_meV_per_atom": 53, "cohesive_energy_eV_per_atom": 4.13, "band_gap_eV": 0.0, "states_at_fermi_level_per_eV_per_atom": 0.29, "unenhanced_sommerfeld_coefficient_mJ_per_K2_per_mol_of_atoms": 0.69, "density_g_per_cm3": 4.66, "volume_Å3_per_atom": 18.57, "magnetic_order": "ferrimagnetic", "kind_of_order_is_decided_in_this_method": true, "net_moment_μB_per_formula_unit": 0.99, "dimensions_of_bonding": 3, "is_polar": false, "nearest_neighbours_Å": {"Fe–P": 2.34, "Mn–P": 2.34, "Sr–P": 3.27}, "neighbours": {"Sr": "8 P at 3.27 Å [SrP₈ cube]", "Mn": "4 P at 2.34 Å and 4 Fe at 2.77 Å [MnP₄ tetrahedron]", "Fe": "4 P at 2.34 Å and 4 Mn at 2.77 Å [FeP₄ tetrahedron]", "P": "2 Mn at 2.34 Å, 2 Fe at 2.34 Å and 4 Sr at 3.27 Å"}, "shortest_distances_of_other_pairs_Å": {"Sr–Mn": 3.61, "Sr–Fe": 3.61, "Sr–Sr": 3.91, "Mn–Mn": 3.91, "Fe–Fe": 3.91}, "lowest_mixture_of_other_formulas": [{"formula": "SrFe2P2", "space_group": "I4/mmm", "share_of_atoms": 0.5, "formation_energy_eV_per_atom": -0.789, "structure_is_from": "the Materials Project"}, {"formula": "SrMn2P2", "space_group": "I4/mmm", "share_of_atoms": 0.5, "formation_energy_eV_per_atom": -0.997, "structure_is_by_analogy": true}], "energy_above_that_mixture_meV_per_atom": 53}, "structure": {"cell": {"a": 3.915, "c": 12.118}, "sites": [["Sr", "2a", 0, 0, 0], ["Mn", "2c", 0, 0.5, 0.25], ["Fe", "2d", 0, 0.5, 0.75], ["P", "4e", 0, 0, 0.3562]], "relaxed_in": "r²SCAN", "before_relaxation": {"source": "a calculated one from the Open Quantum Materials Database", "space_group": "I-4m2", "cell": {"a": 3.819, "c": 11.485}, "sites": [["Sr", "2a", 0, 0, 0], ["Mn", "2c", 0, 0.5, 0.25], ["Fe", "2d", 0, 0.5, 0.75], ["P", "4e", 0, 0, 0.349]]}}, "notes_on_the_results": {"notes": ["Through its 8 P, Sr shares faces with 4 Sr, edges with 4 Sr, 4 Mn and 4 Fe, and corners with 8 Mn and 8 Fe. Through its 4 P, Mn shares edges with 4 Sr and 4 Fe, and corners with 8 Sr and 4 Mn (Mn–P–Mn 113°). Through its 4 P, Fe shares edges with 4 Sr and 4 Mn, and corners with 8 Sr and 4 Fe (Fe–P–Fe 113°).", "The formation energy is relative to fcc Sr (ferromagnetic in r²SCAN, unlike the real metal; the moments lower that metal by about 8 meV per Sr atom), antiferromagnetic δ-Mn (lower in r²SCAN than its usual form), ferromagnetic bcc Fe and black P (measured enthalpies usually start from red P or else from white P, which lies higher).", "It has no gap, as the valence and conduction bands overlap, by at least 0.44 eV."]}, "run_times": {"relaxation_and_ground_state": ["The learned potential PET-OMat, first guess at the structure, which DFT may not use (5 atoms): 10 s on 4 vCPUs (AMD EPYC).", "r²SCAN single point (5 atoms, 100 k-points, spin-polarised): 69 s on 4 vCPUs (AMD EPYC).", "r²SCAN relaxation, 2 runs (5 atoms, spin-polarised): 20 s (400 k-points, 2 steps) and 39 s (512 k-points, 8 steps) on 4 vCPUs (AMD EPYC).", "r²SCAN relaxation, 2 runs (10 atoms, 225 k-points, spin-polarised): 27 s (7 steps) and 33 s (6 steps) on 16 vCPUs (AMD EPYC).", "r²SCAN single point, 9 runs (spin-polarised): from 15 s (5 atoms, 512 k-points, light settings) to 36 s (5 atoms, 1,176 k-points) on 4 vCPUs (AMD EPYC), summing to 3.5 min.", "r²SCAN single point, 5 runs (spin-polarised): from 10 s (10 atoms, 288 k-points, light settings) to 33 s (20 atoms, 128 k-points, light settings) on 16 vCPUs (AMD EPYC), summing to 98 s.", "r²SCAN single point with band energies, 2 runs (5 atoms, 1,176 k-points, spin-polarised): 19 s (bands at 210 k-points) and 24 s (bands at 718 k-points) on 16 vCPUs (AMD EPYC).", "r²SCAN single point with band energies, 2 runs (5 atoms, 1,176 k-points, spin-polarised): 30 s (bands at 14 k-points) and 33 s (bands at 17 k-points) on 4 vCPUs (AMD EPYC).", "Together these used 81 vCPU-minutes."]}}